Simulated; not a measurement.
{"formula": "PdPt2B", "space_group": "Imma", "property": "electric field gradients and quadrupole couplings", "method": {"name": "r²SCAN", "program": "our DFT code", "known_error": "These runs use's own PAW data, which differ from the ground state's."}, "notes": ["The gradients are for atoms at rest. Vzz is the tensor's principal value of largest size. A coupling is the size of eQVzz/h, for the isotope's tabulated quadrupole moment Q (Stone, IAEA, INDC(NDS)-0833, 2021).", "Spin–orbit coupling is left out, which can move the gradients at and beside Pt. In our tests it moved some heavy elements' by next to nothing, and Bi's in Bi₂Se₃ by over half.", "We haven't compared a gradient at Pt with measurement, so the known error doesn't cover it."], "caution": "Some of these results are doubtful; see the notes after them.", "structure": {"cell": {"a": 5.533, "b": 7.665, "c": 5.104}, "sites": [["Pd", "4e", 0, 0.25, 0.1913], ["Pt", "8g", 0.25, 0.5675, 0.25], ["B", "4e", 0, 0.25, 0.5912]], "relaxed_in": "r²SCAN", "starting_structure": "a calculated one, made by putting other elements into a structure from the Materials Project or the Crystallography Open Database and relaxing it with the learned potential PET-OMat"}, "values": {"sites": {"Pd": {"Vzz_1e21_V_per_m2": 6.58, "asymmetry": 0.1, "isotope": "105Pd", "quadrupole_coupling_size_MHz": 105, "highest_NQR_line_MHz": 31.4}, "Pt": {"Vzz_1e21_V_per_m2": 5.78, "asymmetry": 0.47, "Vzz_axis": "at 49° to its shortest bond (to B)"}, "B": {"Vzz_1e21_V_per_m2": -0.09, "asymmetry": 0.36, "isotope": "11B", "quadrupole_coupling_size_MHz": 0.093, "highest_NQR_line_MHz": 0.047}}}, "ground_state": {"method": "r²SCAN", "program": "our DFT code", "energy_above_hull_meV_per_atom": 45, "magnetic_order": "none"}, "notes_on_the_results": {"notes": ["By Löwdin's projections in our DFT code, Pt's d orbitals hold 8.89 electrons, and dxy + dx²−y² − (dxz + dyz)/2 − dz² is +0.05, with z along the axis of Vzz. These counts move charge from anions to cations, so they compare only between sites with like neighbours, and to about 0.03 electron. A positive imbalance makes Vzz more positive, but uneven p orbitals, which aren't counted, often outweigh it.", "The gradient at Pd and Pt is what is left of large parts that cancel. In our repeats of gradients over 0.3 × 10²¹ V/m² that passed our other checks, our DFT code's and VASP's sizes differed by over a quarter at 3 of 36 sites of Pd.", "At Pd and B, a coarser mesh of k-points may change the gradient by up to a quarter, or by 0.04 × 10²¹ V/m² where it is small.", "The remaining notes are on the crystal's structure and ground state.", "Another structure of this formula, one from OQMD in space group Pnma, lies 40 meV per atom below the crystal."]}, "run_times": {"this_property": ["Our DFT code, r²SCAN single point with electric field gradients (8 atoms, 3,888 k-points): 2.0 min on 4 vCPUs (Intel Xeon).", "Our DFT code, r²SCAN single point with electric field gradients on a coarser k-mesh as a check (8 atoms, 1,728 k-points): 42 s on 4 vCPUs (Intel Xeon).", "Our DFT code, r²SCAN single point (8 atoms, 10×10×10 k-mesh): 27 s on 4 vCPUs (AMD EPYC).", "Together these used 12 vCPU-minutes."]}}